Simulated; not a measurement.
{"formula": "ThIBr3", "space_group": "C2/m", "property": "Bader charges", "method": {"name": "r²SCAN+rVV10, with Bader's analysis of the density", "program": "our DFT code", "known_error": "In our tests on over 100 crystals, our DFT code's and VASP's mean charges of an element differed by 0.01 e in the median, and by about 0.3 e at most, in perchlorates, where our DFT code's match a calculation with all the electrons."}, "notes": ["A Bader charge is not an oxidation state: in a salt it's usually smaller, and in an alloy it also counts how the atoms share the space.", "Our own script averages the atoms' charges, and gives any maximum of the density on a bond between two like atoms of a non-metal or metalloid to those atoms.", "The values leave out spin–orbit coupling.", "The remaining notes are on the crystal's structure and ground state.", "The gap of a halide in r²SCAN+rVV10 is typically 25 to 35% too narrow, by our tests.", "With spin–orbit coupling a gap in r²SCAN+rVV10 is usually too narrow, so it needn't be nearer the real one than the gap without."], "structure": {"cell": {"a": 11.595, "b": 8.987, "c": 7.436, "beta": 96.93}, "sites": [["Th", "4i", 0.2016, 0, 0.4307], ["I", "4i", 0.0643, 0, 0.7699], ["Br", "4i", 0.3362, 0, 0.1558], ["Br", "8j", 0.1358, 0.3096, 0.3368]], "relaxed_in": "r²SCAN+rVV10", "starting_structure": "a calculated one, made by putting other elements into a structure from the Materials Project or the Crystallography Open Database and relaxing it with the learned potential PET-OMat"}, "values": {"mean_charges_e": {"Th": 2.4, "I": -0.56, "Br": -0.61}, "mean_basin_volumes_Å3": {"Th": 21.4, "I": 47.8, "Br": 39.2}}, "ground_state": {"method": "r²SCAN+rVV10", "program": "our DFT code", "energy_above_hull_meV_per_atom": 41, "magnetic_order": "none"}, "notes_on_the_results": {"notes": ["The basins leave out 3% of the cell, where the density is under 0.001 electrons per bohr³."]}, "run_times": {"this_property": ["Our DFT code, r²SCAN+rVV10 single point with Bader charges (10 atoms, 5×5×5 k-mesh): 11 s on 16 vCPUs (AMD EPYC)."]}}